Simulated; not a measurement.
{"series": "A molecule breaks one of a surface atom's bonds (the etchant: H₂O; the proton's relay: none; the surface: β-Si₃N₄(0001) with 6.0 OH and 6.0 NH per nm²; the site: 1; the atom's end groups: (OH); the atom's bonds to the solid: 3; the kind of bond: one to the solid)", "what_changes": "the bond", "about": "These values are gathered from the members' own records, and the series may have further members that aren't given here. A pair of members is compared in the methods that have both. The methods disagree on it if two put it in opposite orders, each by more than any stated margin, and it's otherwise too close to tell if one is within that margin. Signs are counted likewise. A percentage is null where the mean size is within the margin. Agreement between methods doesn't show that they're right.", "quantities": [{"quantity": "the barrier from the lowest earlier minimum on the surface to the saddle, in eV", "methods_and_checks": ["Plane-wave PAW DFT on slabs in VASP 6.6.1, with no zero-point terms. A learned potential proposed the structures, r²SCAN+rVV10 converged them, and any other method is a single point on those. Where 17 saddles from the same search were set against experiments, mostly for small molecules on silicon and metals, r²SCAN+rVV10's energy from the gas was off by 0.38 eV on average (70% of their mean size), and too low in 16. Against seven measured activation energies of eliminations from silanes, halodisilanes and germanes in the gas, r²SCAN+rVV10 with zero-point terms was off by 0.18 eV on average (8%), and missed our mark on the changes between like reactions (0.28 eV off, or about 100% of their mean size). On those molecules ωB97M-V (7%) and CCSD(T) (5%) met our marks. The highest step of one atom's removal didn't predict the measured activation energies of eight whole etches of Si and SiO₂, and missed our mark. Three of those, all by halogens or their atoms, had a stage for which no path to a stable product was found, and the other five were off by 0.8 eV on average (about 80%). These checks, and any counts of repeated searches, are from calculations in our DFT code, another code. The quickest 26 of 28 steps that were searched afresh in both codes had the same sort of outcome, though in one a search found only a part of the path. Their r²SCAN+rVV10 barriers and other energies differed by a mean 0.018 eV (under 2%), and by at most 0.05 eV but for two reaction energies (0.13 and 0.28 eV), whose searches probably found different products. The other 2 weren't compared. RPBE has no dispersion term, so can put a state that dispersion binds, as it does a large adsorbed molecule, far too high. The methods' agreement is therefore also counted without it. A value “on a cluster” is a hybrid's on the slab, corrected to the named method on a cluster that is cut from it, and so isn't independent of that hybrid's."], "members": [{"member": "to *N (a back bond)", "note": "Its own record lists a doubt.", "r²SCAN+rVV10": 1.97, "CCSD(T) on a cluster": 2.1, "HSE06-D3(BJ)": 2.04, "rev-vdW-DF2": 1.9, "RPBE": 2.12, "ωB97M-V on a cluster": 2.07}, {"member": "to *NH (a back bond)", "note": "Its own record lists a doubt. The bond may stay as a dative one, so this is an addition across it.", "r²SCAN+rVV10": 2.0, "CCSD(T) on a cluster": 2.16, "HSE06-D3(BJ)": 2.08, "rev-vdW-DF2": 1.94, "RPBE": 2.28, "ωB97M-V on a cluster": 2.1}], "agreement": {"margin": 0.03, "all methods but CCSD(T) on a cluster and RPBE and ωB97M-V on a cluster": {"on_each_member's_sign": {"agree": 2, "disagree": 0}, "on_each_pair's_order": {"agree": 0, "disagree": 0, "too_close_to_tell": 1}}, "all methods": {"on_each_member's_sign": {"agree": 2, "disagree": 0}, "on_each_pair's_order": {"agree": 0, "disagree": 0, "too_close_to_tell": 1}}, "HSE06-D3(BJ) against r²SCAN+rVV10": {"on_each_member's_sign": {"agree": 2, "disagree": 0}, "on_each_pair's_order": {"agree": 0, "disagree": 0, "too_close_to_tell": 1}, "mean_difference": 0.075, "mean_absolute_difference_as_percent_of_the_mean_size": 3.8, "mean_absolute_difference_in_changes_between_members_as_percent_of_their_mean_size": 33.3}, "rev-vdW-DF2 against r²SCAN+rVV10": {"on_each_member's_sign": {"agree": 2, "disagree": 0}, "on_each_pair's_order": {"agree": 0, "disagree": 0, "too_close_to_tell": 1}, "mean_difference": -0.065, "mean_absolute_difference_as_percent_of_the_mean_size": 3.3, "mean_absolute_difference_in_changes_between_members_as_percent_of_their_mean_size": 33.3}, "CCSD(T) on a cluster against r²SCAN+rVV10": {"on_each_member's_sign": {"agree": 2, "disagree": 0}, "on_each_pair's_order": {"agree": 0, "disagree": 0, "too_close_to_tell": 1}, "mean_difference": 0.145, "mean_absolute_difference_as_percent_of_the_mean_size": 7.3, "mean_absolute_difference_in_changes_between_members_as_percent_of_their_mean_size": 100.0}, "RPBE against r²SCAN+rVV10": {"on_each_member's_sign": {"agree": 2, "disagree": 0}, "on_each_pair's_order": {"agree": 0, "disagree": 0, "too_close_to_tell": 1}, "mean_difference": 0.215, "mean_absolute_difference_as_percent_of_the_mean_size": 10.8, "mean_absolute_difference_in_changes_between_members_as_percent_of_their_mean_size": 433.3}, "ωB97M-V on a cluster against r²SCAN+rVV10": {"on_each_member's_sign": {"agree": 2, "disagree": 0}, "on_each_pair's_order": {"agree": 0, "disagree": 0, "too_close_to_tell": 1}, "mean_difference": 0.1, "mean_absolute_difference_as_percent_of_the_mean_size": 5.0, "mean_absolute_difference_in_changes_between_members_as_percent_of_their_mean_size": 0.0}}}, {"quantity": "the largest rise on the whole way from the reactants to the products, any desorption included, in eV", "methods_and_checks": ["Plane-wave PAW DFT on slabs in VASP 6.6.1, with no zero-point terms. A learned potential proposed the structures, r²SCAN+rVV10 converged them, and any other method is a single point on those. Where 17 saddles from the same search were set against experiments, mostly for small molecules on silicon and metals, r²SCAN+rVV10's energy from the gas was off by 0.38 eV on average (70% of their mean size), and too low in 16. Against seven measured activation energies of eliminations from silanes, halodisilanes and germanes in the gas, r²SCAN+rVV10 with zero-point terms was off by 0.18 eV on average (8%), and missed our mark on the changes between like reactions (0.28 eV off, or about 100% of their mean size). On those molecules ωB97M-V (7%) and CCSD(T) (5%) met our marks. The highest step of one atom's removal didn't predict the measured activation energies of eight whole etches of Si and SiO₂, and missed our mark. Three of those, all by halogens or their atoms, had a stage for which no path to a stable product was found, and the other five were off by 0.8 eV on average (about 80%). These checks, and any counts of repeated searches, are from calculations in our DFT code, another code. The quickest 26 of 28 steps that were searched afresh in both codes had the same sort of outcome, though in one a search found only a part of the path. Their r²SCAN+rVV10 barriers and other energies differed by a mean 0.018 eV (under 2%), and by at most 0.05 eV but for two reaction energies (0.13 and 0.28 eV), whose searches probably found different products. The other 2 weren't compared. RPBE has no dispersion term, so can put a state that dispersion binds, as it does a large adsorbed molecule, far too high. The methods' agreement is therefore also counted without it. A value “on a cluster” is a hybrid's on the slab, corrected to the named method on a cluster that is cut from it, and so isn't independent of that hybrid's."], "members": [{"member": "to *N (a back bond)", "note": "Its own record lists a doubt.", "r²SCAN+rVV10": 1.97, "CCSD(T) on a cluster": 2.1, "HSE06-D3(BJ)": 2.04, "rev-vdW-DF2": 1.9, "RPBE": 2.12, "ωB97M-V on a cluster": 2.07}, {"member": "to *NH (a back bond)", "note": "Its own record lists a doubt. The bond may stay as a dative one, so this is an addition across it.", "r²SCAN+rVV10": 2.0, "CCSD(T) on a cluster": 2.16, "HSE06-D3(BJ)": 2.08, "rev-vdW-DF2": 1.94, "RPBE": 2.28, "ωB97M-V on a cluster": 2.1}], "agreement": {"margin": 0.03, "all methods but CCSD(T) on a cluster and RPBE and ωB97M-V on a cluster": {"on_each_member's_sign": {"agree": 2, "disagree": 0}, "on_each_pair's_order": {"agree": 0, "disagree": 0, "too_close_to_tell": 1}}, "all methods": {"on_each_member's_sign": {"agree": 2, "disagree": 0}, "on_each_pair's_order": {"agree": 0, "disagree": 0, "too_close_to_tell": 1}}, "HSE06-D3(BJ) against r²SCAN+rVV10": {"on_each_member's_sign": {"agree": 2, "disagree": 0}, "on_each_pair's_order": {"agree": 0, "disagree": 0, "too_close_to_tell": 1}, "mean_difference": 0.075, "mean_absolute_difference_as_percent_of_the_mean_size": 3.8, "mean_absolute_difference_in_changes_between_members_as_percent_of_their_mean_size": 33.3}, "rev-vdW-DF2 against r²SCAN+rVV10": {"on_each_member's_sign": {"agree": 2, "disagree": 0}, "on_each_pair's_order": {"agree": 0, "disagree": 0, "too_close_to_tell": 1}, "mean_difference": -0.065, "mean_absolute_difference_as_percent_of_the_mean_size": 3.3, "mean_absolute_difference_in_changes_between_members_as_percent_of_their_mean_size": 33.3}, "CCSD(T) on a cluster against r²SCAN+rVV10": {"on_each_member's_sign": {"agree": 2, "disagree": 0}, "on_each_pair's_order": {"agree": 0, "disagree": 0, "too_close_to_tell": 1}, "mean_difference": 0.145, "mean_absolute_difference_as_percent_of_the_mean_size": 7.3, "mean_absolute_difference_in_changes_between_members_as_percent_of_their_mean_size": 100.0}, "RPBE against r²SCAN+rVV10": {"on_each_member's_sign": {"agree": 2, "disagree": 0}, "on_each_pair's_order": {"agree": 0, "disagree": 0, "too_close_to_tell": 1}, "mean_difference": 0.215, "mean_absolute_difference_as_percent_of_the_mean_size": 10.8, "mean_absolute_difference_in_changes_between_members_as_percent_of_their_mean_size": 433.3}, "ωB97M-V on a cluster against r²SCAN+rVV10": {"on_each_member's_sign": {"agree": 2, "disagree": 0}, "on_each_pair's_order": {"agree": 0, "disagree": 0, "too_close_to_tell": 1}, "mean_difference": 0.1, "mean_absolute_difference_as_percent_of_the_mean_size": 5.0, "mean_absolute_difference_in_changes_between_members_as_percent_of_their_mean_size": 0.0}}}, {"quantity": "the saddle's energy from the gas, in eV", "methods_and_checks": ["Plane-wave PAW DFT on slabs in VASP 6.6.1, with no zero-point terms. A learned potential proposed the structures, r²SCAN+rVV10 converged them, and any other method is a single point on those. Where 17 saddles from the same search were set against experiments, mostly for small molecules on silicon and metals, r²SCAN+rVV10's energy from the gas was off by 0.38 eV on average (70% of their mean size), and too low in 16. Against seven measured activation energies of eliminations from silanes, halodisilanes and germanes in the gas, r²SCAN+rVV10 with zero-point terms was off by 0.18 eV on average (8%), and missed our mark on the changes between like reactions (0.28 eV off, or about 100% of their mean size). On those molecules ωB97M-V (7%) and CCSD(T) (5%) met our marks. The highest step of one atom's removal didn't predict the measured activation energies of eight whole etches of Si and SiO₂, and missed our mark. Three of those, all by halogens or their atoms, had a stage for which no path to a stable product was found, and the other five were off by 0.8 eV on average (about 80%). These checks, and any counts of repeated searches, are from calculations in our DFT code, another code. The quickest 26 of 28 steps that were searched afresh in both codes had the same sort of outcome, though in one a search found only a part of the path. Their r²SCAN+rVV10 barriers and other energies differed by a mean 0.018 eV (under 2%), and by at most 0.05 eV but for two reaction energies (0.13 and 0.28 eV), whose searches probably found different products. The other 2 weren't compared. RPBE has no dispersion term, so can put a state that dispersion binds, as it does a large adsorbed molecule, far too high. The methods' agreement is therefore also counted without it. A value “on a cluster” is a hybrid's on the slab, corrected to the named method on a cluster that is cut from it, and so isn't independent of that hybrid's."], "members": [{"member": "to *N (a back bond)", "note": "Its own record lists a doubt.", "r²SCAN+rVV10": 1.33, "CCSD(T) on a cluster": 1.55, "HSE06-D3(BJ)": 1.46, "rev-vdW-DF2": 1.32, "RPBE": 1.89, "ωB97M-V on a cluster": 1.5}, {"member": "to *NH (a back bond)", "note": "Its own record lists a doubt. The bond may stay as a dative one, so this is an addition across it.", "r²SCAN+rVV10": 1.37, "CCSD(T) on a cluster": 1.62, "HSE06-D3(BJ)": 1.5, "rev-vdW-DF2": 1.36, "RPBE": 2.05, "ωB97M-V on a cluster": 1.54}], "agreement": {"margin": 0.03, "all methods but CCSD(T) on a cluster and RPBE and ωB97M-V on a cluster": {"on_each_member's_sign": {"agree": 2, "disagree": 0}, "on_each_pair's_order": {"agree": 1, "disagree": 0}}, "all methods": {"on_each_member's_sign": {"agree": 2, "disagree": 0}, "on_each_pair's_order": {"agree": 1, "disagree": 0}}, "HSE06-D3(BJ) against r²SCAN+rVV10": {"on_each_member's_sign": {"agree": 2, "disagree": 0}, "on_each_pair's_order": {"agree": 1, "disagree": 0}, "mean_difference": 0.13, "mean_absolute_difference_as_percent_of_the_mean_size": 9.6, "mean_absolute_difference_in_changes_between_members_as_percent_of_their_mean_size": 0.0}, "rev-vdW-DF2 against r²SCAN+rVV10": {"on_each_member's_sign": {"agree": 2, "disagree": 0}, "on_each_pair's_order": {"agree": 1, "disagree": 0}, "mean_difference": -0.01, "mean_absolute_difference_as_percent_of_the_mean_size": 0.7, "mean_absolute_difference_in_changes_between_members_as_percent_of_their_mean_size": 0.0}, "CCSD(T) on a cluster against r²SCAN+rVV10": {"on_each_member's_sign": {"agree": 2, "disagree": 0}, "on_each_pair's_order": {"agree": 1, "disagree": 0}, "mean_difference": 0.235, "mean_absolute_difference_as_percent_of_the_mean_size": 17.4, "mean_absolute_difference_in_changes_between_members_as_percent_of_their_mean_size": 75.0}, "RPBE against r²SCAN+rVV10": {"on_each_member's_sign": {"agree": 2, "disagree": 0}, "on_each_pair's_order": {"agree": 1, "disagree": 0}, "mean_difference": 0.62, "mean_absolute_difference_as_percent_of_the_mean_size": 45.9, "mean_absolute_difference_in_changes_between_members_as_percent_of_their_mean_size": 300.0}, "ωB97M-V on a cluster against r²SCAN+rVV10": {"on_each_member's_sign": {"agree": 2, "disagree": 0}, "on_each_pair's_order": {"agree": 1, "disagree": 0}, "mean_difference": 0.17, "mean_absolute_difference_as_percent_of_the_mean_size": 12.6, "mean_absolute_difference_in_changes_between_members_as_percent_of_their_mean_size": 0.0}}}, {"quantity": "the adsorption energy, in eV", "methods_and_checks": ["Plane-wave PAW DFT on slabs in VASP 6.6.1, with no zero-point terms. A learned potential proposed the structures, r²SCAN+rVV10 converged them, and any other method is a single point on those. Where 17 saddles from the same search were set against experiments, mostly for small molecules on silicon and metals, r²SCAN+rVV10's energy from the gas was off by 0.38 eV on average (70% of their mean size), and too low in 16. Against seven measured activation energies of eliminations from silanes, halodisilanes and germanes in the gas, r²SCAN+rVV10 with zero-point terms was off by 0.18 eV on average (8%), and missed our mark on the changes between like reactions (0.28 eV off, or about 100% of their mean size). On those molecules ωB97M-V (7%) and CCSD(T) (5%) met our marks. The highest step of one atom's removal didn't predict the measured activation energies of eight whole etches of Si and SiO₂, and missed our mark. Three of those, all by halogens or their atoms, had a stage for which no path to a stable product was found, and the other five were off by 0.8 eV on average (about 80%). These checks, and any counts of repeated searches, are from calculations in our DFT code, another code. The quickest 26 of 28 steps that were searched afresh in both codes had the same sort of outcome, though in one a search found only a part of the path. Their r²SCAN+rVV10 barriers and other energies differed by a mean 0.018 eV (under 2%), and by at most 0.05 eV but for two reaction energies (0.13 and 0.28 eV), whose searches probably found different products. The other 2 weren't compared. RPBE has no dispersion term, so can put a state that dispersion binds, as it does a large adsorbed molecule, far too high. The methods' agreement is therefore also counted without it. A value “on a cluster” is a hybrid's on the slab, corrected to the named method on a cluster that is cut from it, and so isn't independent of that hybrid's."], "members": [{"member": "to *N (a back bond)", "note": "Its own record lists a doubt.", "r²SCAN+rVV10": -0.64, "CCSD(T) on a cluster": -0.55, "HSE06-D3(BJ)": -0.58, "rev-vdW-DF2": -0.58, "RPBE": -0.23, "ωB97M-V on a cluster": -0.57}, {"member": "to *NH (a back bond)", "note": "Its own record lists a doubt. The bond may stay as a dative one, so this is an addition across it.", "r²SCAN+rVV10": -0.64, "CCSD(T) on a cluster": -0.54, "HSE06-D3(BJ)": -0.58, "rev-vdW-DF2": -0.58, "RPBE": -0.23, "ωB97M-V on a cluster": -0.56}], "agreement": {"margin": 0.03, "all methods but CCSD(T) on a cluster and RPBE and ωB97M-V on a cluster": {"on_each_member's_sign": {"agree": 2, "disagree": 0}, "on_each_pair's_order": {"agree": 0, "disagree": 0, "too_close_to_tell": 1}}, "all methods": {"on_each_member's_sign": {"agree": 2, "disagree": 0}, "on_each_pair's_order": {"agree": 0, "disagree": 0, "too_close_to_tell": 1}}, "HSE06-D3(BJ) against r²SCAN+rVV10": {"on_each_member's_sign": {"agree": 2, "disagree": 0}, "on_each_pair's_order": {"agree": 0, "disagree": 0, "too_close_to_tell": 1}, "mean_difference": 0.06, "mean_absolute_difference_as_percent_of_the_mean_size": 9.4, "mean_absolute_difference_in_changes_between_members_as_percent_of_their_mean_size": null}, "rev-vdW-DF2 against r²SCAN+rVV10": {"on_each_member's_sign": {"agree": 2, "disagree": 0}, "on_each_pair's_order": {"agree": 0, "disagree": 0, "too_close_to_tell": 1}, "mean_difference": 0.06, "mean_absolute_difference_as_percent_of_the_mean_size": 9.4, "mean_absolute_difference_in_changes_between_members_as_percent_of_their_mean_size": null}, "CCSD(T) on a cluster against r²SCAN+rVV10": {"on_each_member's_sign": {"agree": 2, "disagree": 0}, "on_each_pair's_order": {"agree": 0, "disagree": 0, "too_close_to_tell": 1}, "mean_difference": 0.095, "mean_absolute_difference_as_percent_of_the_mean_size": 14.8, "mean_absolute_difference_in_changes_between_members_as_percent_of_their_mean_size": null}, "RPBE against r²SCAN+rVV10": {"on_each_member's_sign": {"agree": 2, "disagree": 0}, "on_each_pair's_order": {"agree": 0, "disagree": 0, "too_close_to_tell": 1}, "mean_difference": 0.41, "mean_absolute_difference_as_percent_of_the_mean_size": 64.1, "mean_absolute_difference_in_changes_between_members_as_percent_of_their_mean_size": null}, "ωB97M-V on a cluster against r²SCAN+rVV10": {"on_each_member's_sign": {"agree": 2, "disagree": 0}, "on_each_pair's_order": {"agree": 0, "disagree": 0, "too_close_to_tell": 1}, "mean_difference": 0.075, "mean_absolute_difference_as_percent_of_the_mean_size": 11.7, "mean_absolute_difference_in_changes_between_members_as_percent_of_their_mean_size": null}}}, {"quantity": "the reaction energy, in eV", "methods_and_checks": ["Plane-wave PAW DFT on slabs in VASP 6.6.1, with no zero-point terms. A learned potential proposed the structures, r²SCAN+rVV10 converged them, and any other method is a single point on those. Where 17 saddles from the same search were set against experiments, mostly for small molecules on silicon and metals, r²SCAN+rVV10's energy from the gas was off by 0.38 eV on average (70% of their mean size), and too low in 16. Against seven measured activation energies of eliminations from silanes, halodisilanes and germanes in the gas, r²SCAN+rVV10 with zero-point terms was off by 0.18 eV on average (8%), and missed our mark on the changes between like reactions (0.28 eV off, or about 100% of their mean size). On those molecules ωB97M-V (7%) and CCSD(T) (5%) met our marks. The highest step of one atom's removal didn't predict the measured activation energies of eight whole etches of Si and SiO₂, and missed our mark. Three of those, all by halogens or their atoms, had a stage for which no path to a stable product was found, and the other five were off by 0.8 eV on average (about 80%). These checks, and any counts of repeated searches, are from calculations in our DFT code, another code. The quickest 26 of 28 steps that were searched afresh in both codes had the same sort of outcome, though in one a search found only a part of the path. Their r²SCAN+rVV10 barriers and other energies differed by a mean 0.018 eV (under 2%), and by at most 0.05 eV but for two reaction energies (0.13 and 0.28 eV), whose searches probably found different products. The other 2 weren't compared. RPBE has no dispersion term, so can put a state that dispersion binds, as it does a large adsorbed molecule, far too high. The methods' agreement is therefore also counted without it. A value “on a cluster” is a hybrid's on the slab, corrected to the named method on a cluster that is cut from it, and so isn't independent of that hybrid's."], "members": [{"member": "to *N (a back bond)", "note": "Its own record lists a doubt. It's to the lowest product found, which is at another bond or site than the path. The path's own is +0.49 eV in r²SCAN+rVV10.", "r²SCAN+rVV10": -0.04, "HSE06-D3(BJ)": 0.11, "rev-vdW-DF2": 0.07, "RPBE": 0.43}, {"member": "to *NH (a back bond)", "note": "Its own record lists a doubt. The bond may stay as a dative one, so this is an addition across it.", "r²SCAN+rVV10": 0.89, "CCSD(T) on a cluster": 1.03, "HSE06-D3(BJ)": 1.02, "rev-vdW-DF2": 0.91, "RPBE": 1.66, "ωB97M-V on a cluster": 0.99}], "agreement": {"margin": 0.03, "all methods but RPBE and CCSD(T) on a cluster and ωB97M-V on a cluster": {"on_each_member's_sign": {"agree": 1, "disagree": 1}, "on_each_pair's_order": {"agree": 1, "disagree": 0}}, "all methods": {"on_each_member's_sign": {"agree": 1, "disagree": 1}, "on_each_pair's_order": {"agree": 1, "disagree": 0}}, "HSE06-D3(BJ) against r²SCAN+rVV10": {"on_each_member's_sign": {"agree": 1, "disagree": 1}, "on_each_pair's_order": {"agree": 1, "disagree": 0}, "mean_difference": 0.14, "mean_absolute_difference_as_percent_of_the_mean_size": 30.1, "mean_absolute_difference_in_changes_between_members_as_percent_of_their_mean_size": 2.2}, "rev-vdW-DF2 against r²SCAN+rVV10": {"on_each_member's_sign": {"agree": 1, "disagree": 1}, "on_each_pair's_order": {"agree": 1, "disagree": 0}, "mean_difference": 0.065, "mean_absolute_difference_as_percent_of_the_mean_size": 14.0, "mean_absolute_difference_in_changes_between_members_as_percent_of_their_mean_size": 9.7}, "RPBE against r²SCAN+rVV10": {"on_each_member's_sign": {"agree": 1, "disagree": 1}, "on_each_pair's_order": {"agree": 1, "disagree": 0}, "mean_difference": 0.62, "mean_absolute_difference_as_percent_of_the_mean_size": 133.3, "mean_absolute_difference_in_changes_between_members_as_percent_of_their_mean_size": 32.3}}}]}